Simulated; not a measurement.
{"formula": "TbNiAl2", "space_group": "Cmcm", "property": "surface energy and work function", "of": {"face": "(0 0 1)", "termination": "Al, with TbNi at 1.33 Å beneath it as cut"}, "method": {"name": "r²SCAN on a slab", "program": "our DFT code", "known_error": "In our r²SCAN tests, work functions were 0.2 eV too low on average and up to 0.7 (37 faces of 16 crystals), and five elements' mean surface energies within 21% of measurement; compounds' are untested."}, "notes": ["The slab has no spin, so any moment that Ni would take up at the face is left out.", "The surface stress is rough: in our test on one face of a metal, it went from 0.8 to 1.9 N/m with the mesh and the thickness.", "The cut breaks 19.2 Tb–Al (3.09 Å), 9.6 Al–Al (2.81 Å), 9.6 Ni–Al (2.44 Å) and 4.8 Tb–Tb (3.63 Å) bonds per nm², for the two new faces together.", "The slab is bare and stoichiometric. A learned potential (PET-OMat) chose its cut and starting positions, from which r²SCAN relaxed it. A reconstruction may have been missed, and no other thickness was tried.", "The remaining notes are on the crystal's structure and ground state.", "Tb is calculated as trivalent, with its 4f electrons held in the core, so their moment and levels are left out. Its PAW file is pslibrary's, regenerated with an added f projector that was set by agreement with VASP."], "structure": {"cell": {"a": 4.027, "b": 10.322, "c": 6.843}, "sites": [["Tb", "4c", 0, 0.0588, 0.25], ["Ni", "4c", 0, 0.7839, 0.25], ["Al", "8f", 0, 0.3378, 0.0554]], "relaxed_in": "r²SCAN", "starting_structure": "a calculated one from the Materials Project", "slab": {"atoms": 16, "thickness_A": 13.7, "surface_cell": {"a": 4.03, "b": 5.54, "gamma": 68.7}}}, "values": {"surface_energy_J_per_m2": 1.84, "work_function_eV": 4.04, "tensile_surface_stress_averaged_over_directions_N_per_m": 1.2, "outer_atoms_move_out_from_slab_middle_A": {"Al": -0.12}}, "ground_state": {"method": "r²SCAN", "program": "our DFT code", "energy_above_hull_meV_per_atom": 0, "magnetic_order_without_4f_moments": "none"}, "run_times": {"this_property": ["The learned potential PET-OMat, first guess at the structure, which DFT may not use (8 atoms): 7 s on 4 vCPUs (AMD EPYC).", "The learned potential PET-OMat, screening and relaxations of candidate slabs, 3 runs (at most 112 atoms): from 22 s (1 face) to 2.3 min (14 faces) on 16 vCPUs, summing to 3.0 min.", "Our DFT code, r²SCAN relaxation in a fixed cell, 3 runs (cell with vacuum): from 20 s (16 atoms, 81 k-points, 4 steps) to 60 s (48 atoms, 24 k-points, 6 steps) on 16 vCPUs (AMD EPYC), summing to 1.8 min.", "Our DFT code, r²SCAN single point, 6 runs: from 20 s (8 atoms, 1,456 k-points) to 71 s (48 atoms, 48 k-points, cell with vacuum) on 16 vCPUs (AMD EPYC), summing to 3.6 min.", "Together these used 2.2 vCPU-hours.", "These runs were for 3 cuts of its faces together."]}}